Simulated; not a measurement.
{"formula": "MnFeGe", "space_group": "P6_3/mmc", "property": "relaxed structure and formation energy", "method": {"name": "r²SCAN", "program": "dft", "known_error": "On magnetic metals in our tests, it missed measured formation enthalpies by 0.08 eV per atom and volumes by 2% on average. Its competing phases and elements may have used any of our builds. Put on one zero, their energies agreed within 0.13 meV per atom in nine of ten, but about one magnetic run in fifty ended in another state."}, "notes": ["A learned potential took the relaxation's first steps, and DFT finished it. No distortion of lower symmetry was looked for, except any that an order of spins or orbitals brings, so the crystal may be unstable against one.", "The hull is built from a list of measured and predicted phases of these elements, in the same method. Most of those were relaxed by a learned potential and then loosely by DFT, which in a few left the potential's cell as it was.", "In our tests the cohesive energies of 22 transition metals missed by 0.4 eV per atom on average, and a compound carries its elements' errors in proportion.", "The states at the Fermi level are averaged over about 0.1 eV.", "A crystal with this formula and space group has been made, but this one began from another, predicted structure, and needn't have the same arrangement of atoms.", "The formation energy is relative to antiferromagnetic δ-Mn (lower in r²SCAN than its usual form), ferromagnetic bcc Fe and diamond Ge.", "r²SCAN puts the magnetic metals Cr, Fe and Co too low in energy beside many of their compounds, so one that has been made can seem unstable, most of all where that element is among its competing phases. In our tests, the formation energies of CoSb, Co₂P, Zr₂Co, HfCo₂, FeGe, FeSi and Cr₃Si lay about 0.1 to 0.2 eV per atom above measured ones, but those of Pt's alloys with Cr or Fe (CrPt₃, FePt, FePt₃ and Fe₃Pt) lay about as far below.", "r²SCAN can give a metal moments that are too large, or that the real one lacks, and can choose the wrong order.", "r²SCAN's large moments on Mn made several metals' volumes over 5% too large in our tests."], "values": {"formation_energy_eV_per_atom": -0.074, "energy_above_hull_meV_per_atom": 84, "cohesive_energy_eV_per_atom": 4.0, "band_gap_eV": 0.0, "states_at_fermi_level_per_eV_per_atom": 0.49, "unenhanced_sommerfeld_coefficient_mJ_per_K2_per_mol_of_atoms": 1.15, "density_g_per_cm3": 7.71, "volume_Å3_per_atom": 13.16, "magnetic_order": "ferromagnetic", "kind_of_order_is_decided_in_this_method": true, "net_moment_μB_per_formula_unit": 5.7, "dimensions_of_bonding": 3, "is_polar": false, "nearest_neighbours_Å": {"Mn–Ge": 2.45, "Fe–Fe": 2.54}, "neighbours": {"Mn": "5 Ge (3 at 2.45 and 2 at 2.54 Å) and 6 Fe at 2.76 Å", "Fe": "2 Fe at 2.54 Å, 6 Mn at 2.76 Å and 6 Ge at 2.76 Å", "Ge": "5 Mn (3 at 2.45 and 2 at 2.54 Å) and 6 Fe at 2.76 Å"}, "shortest_distances_of_other_pairs_Å": {"Mn–Mn": 3.53, "Ge–Ge": 3.53}, "lowest_mixture_of_other_formulas": [{"formula": "Mn4FeGe3", "space_group": "P-31m", "share_of_atoms": 0.667, "formation_energy_eV_per_atom": -0.181, "structure_is_from": "the Materials Project"}, {"formula": "Fe3Ge", "space_group": "Pm-3m", "share_of_atoms": 0.333, "formation_energy_eV_per_atom": -0.075, "structure_is_from": "the Materials Project"}], "energy_above_that_mixture_meV_per_atom": 72}, "structure": {"cell": {"a": 4.238, "c": 5.076}, "sites": [["Mn", "2c", "1/3", "2/3", 0.25], ["Fe", "2a", 0, 0, 0], ["Ge", "2d", "1/3", "2/3", 0.75]], "relaxed_in": "r²SCAN", "before_relaxation": {"source": "a calculated one from the Open Quantum Materials Database", "space_group": "P6_3/mmc", "cell": {"a": 4.202, "c": 5.042}, "sites": [["Mn", "2c", "1/3", "2/3", 0.25], ["Fe", "2a", 0, 0, 0], ["Ge", "2d", "1/3", "2/3", 0.75]]}}, "notes_on_the_results": {"notes": ["The crystal lies 84 meV per atom above another structure of this formula, one built by analogy with a form of MnNiGe, in space group Pnma. That structure has a formation energy of −0.157 eV per atom and 13.3 Å³ per atom, and is listed with 12 atoms in its primitive cell. On its own mesh of k-points, that structure's gap is zero in r²SCAN."]}, "run_times": {"relaxation_and_ground_state": ["The learned potential PET-OMat, first guess at the structure, which DFT may not use (6 atoms): 16 s on 4 vCPUs (Intel Xeon).", "r²SCAN single point, 9 runs (spin-polarised): from 10 s (6 atoms, 180 k-points) to 30 s (6 atoms, 1,440 k-points) on 4 vCPUs (Intel Xeon), summing to 2.8 min.", "r²SCAN single point, 5 runs (spin-polarised): from 6 s to 20 s (both of those: 12 atoms, 400 k-points, light settings) on 16 vCPUs, summing to 73 s.", "r²SCAN relaxation, 4 runs (spin-polarised): from 6 s (6 atoms, 648 k-points, 6 steps) to 23 s (12 atoms, 240 k-points, 8 steps) on 16 vCPUs, summing to 56 s.", "r²SCAN single point, 2 runs (6 atoms, 648 k-points, spin-polarised, light settings): 21 s to 3.1 min each on 4 vCPUs (Intel Xeon).", "r²SCAN single point with band energies (6 atoms, 1,440 k-points, bands at 228 k-points, spin-polarised): 11 s on 16 vCPUs (AMD EPYC).", "Together these used 63 vCPU-minutes."]}}